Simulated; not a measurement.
{"formula": "Cs2Ag2TiS4", "space_group": "P4_2/mcm", "property": "an insulator's gap by self-consistent GW, the same whatever the starting functional", "method": {"name": "QSGW, starting from the crystal as relaxed in r²SCAN+rVV10", "program": "VASP 6.6.1; our DFT code", "as_run": ["QSGW, by VASP on top of our DFT code's G₀W₀, on the structure that r²SCAN+rVV10 relaxed in our DFT code, without spin–orbit coupling or phonons. Starting from HSE06, the levels and orbitals are iterated in both G and the screening."], "by_quantity": ["band gap, least direct gap: QSGW"], "in_general": "Quasiparticle self-consistent GW iterates the levels and orbitals until they reproduce themselves, so it doesn't depend on the starting functional. Its screening lacks the attraction between electrons and holes and is too weak, so its gaps were 0.55 eV wider than measured ones on average over 154 crystals (Großmann and colleagues, 2025). Spin–orbit coupling and phonons, which both narrow gaps, are left out. Our DFT code calculates the first step and VASP the further cycles. Our own scripts extrapolate the first step in plane waves and k-points, add the cycles' change, corrected for their coarse mesh, and interpolate onto denser bands."}, "notes": ["QSGW, by VASP on top of our DFT code's G₀W₀, on the structure that r²SCAN+rVV10 relaxed in our DFT code, without spin–orbit coupling or phonons. Starting from HSE06, the levels and orbitals are iterated in both G and the screening."], "structure": {"cell": {"a": 6.005, "c": 13.597}, "sites": [["Cs", "4i", 0.2714, 0.2714, 0], ["Ag", "4e", 0, 0.5, 0.25], ["Ti", "2b", 0, 0, 0.25], ["S", "8o", 0.2158, 0.2158, 0.3513]], "relaxed_in": "r²SCAN+rVV10", "starting_structure": "a measured one from the Crystallography Open Database"}, "values": {"band_gap_by_QSGW_in_eV": 3.22, "least_direct_gap_by_QSGW_in_eV": 3.66}, "notes_on_the_results": {"notes": ["Band gap by QSGW: 3.22 eV, indirect, from M to Γ. The least direct gap is 3.66 eV, at M.", "Between the two edge states HSE06 gives a gap of 2.39 eV, one step of GW from it gives 2.97 and QSGW gives 3.22."], "on_the_method": {"caveats": ["The numerical error is about ±0.20 eV, its largest part from the wide broadening with which the cycles were run."], "uncertainty_of_the_calculation": {"band gap": "0.2 eV"}}}, "run_times": {"this_calculation": ["Our DFT code, G₀W₀@HSE06 quasiparticle energies with their ground state (18 atoms, 4 k-points, 1,205 bands, 100 eV screening cutoff): 68 s on 4 vCPUs (AMD EPYC).", "Our DFT code, G₀W₀@HSE06 quasiparticle energies with their ground state (18 atoms, 18 k-points, 1,205 bands, 100 eV screening cutoff): 1.9 min on 16 vCPUs (Intel Xeon).", "Our DFT code, G₀W₀@r²SCAN quasiparticle energies with their ground state, 2 runs (18 atoms, 2 k-points): 17 s (1,205 bands, 100 eV screening cutoff) and 61 s (1,290 bands, 105 eV screening cutoff) on 4 vCPUs (AMD EPYC).", "Our DFT code, G₀W₀@r²SCAN quasiparticle energies with their ground state (18 atoms, 2 k-points, 2,451 bands, 165 eV screening cutoff): 71 s on 16 vCPUs (Intel Xeon).", "Our DFT code, G₀W₀@r²SCAN quasiparticle energies with their ground state (18 atoms, 2 k-points, 4,759 bands, 260 eV screening cutoff): 1.7 min on 60 vCPUs (AMD EPYC).", "Our DFT code, r²SCAN+rVV10 single point with band energies (18 atoms, 18 k-points, bands at 4 k-points): 7 s on 4 vCPUs (AMD EPYC)."]}}